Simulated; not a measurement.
{"formula": "La4Ir3Ga", "space_group": "Pmm2", "property": "Mössbauer parameters", "of": {"nucleus": "193Ir"}, "method": {"name": "r²SCAN", "program": "dft", "known_error": "These runs use's own PAW data, which differ from the ground state's."}, "notes": ["Spin–orbit coupling is left out, which can move the gradients at and beside Ir. In our tests it moved some heavy elements' by next to nothing, and Bi's in Bi₂Se₃ by over half.", "Where the asymmetry is near 1, the signs and Vzz's axis say little."], "structure": {"cell": {"a": 4.057, "b": 4.44, "c": 11.074}, "sites": [["La", "1a", 0, 0, 0], ["La", "1b", 0, 0.5, 0.2957], ["La", "1c", 0.5, 0, 0.5083], ["La", "1d", 0.5, 0.5, 0.7706], ["Ir", "1a", 0, 0, 0.7357], ["Ir", "1b", 0, 0.5, 0.5525], ["Ir", "1c", 0.5, 0, 0.203], ["Ga", "1d", 0.5, 0.5, 0.0823]], "relaxed_in": "r²SCAN", "starting_structure": "a calculated one from the Alexandria database"}, "values": {"sites": {"Ir1": {"isomer_shift_mm_per_s": 2.26, "quadrupole_splitting_mm_per_s": 1.75, "Vzz_1e21_V_per_m2": 10.6, "asymmetry": 0.66, "Vzz_axis": "along a"}, "Ir2": {"isomer_shift_mm_per_s": 2.47, "quadrupole_splitting_mm_per_s": -2.05, "Vzz_1e21_V_per_m2": -11.9, "asymmetry": 0.86, "Vzz_axis": "along b"}, "Ir3": {"isomer_shift_mm_per_s": 1.83, "quadrupole_splitting_mm_per_s": 5.11, "Vzz_1e21_V_per_m2": 29.2, "asymmetry": 0.93, "Vzz_axis": "along a"}}, "mean_isomer_shift_mm_per_s": 2.18}, "ground_state": {"method": "r²SCAN", "program": "dft", "energy_above_hull_meV_per_atom": 47, "magnetic_order": "none"}, "notes_on_the_results": {"notes": ["The parameters are for atoms at rest. Velocities are for the γ ray of 73 keV. The splitting has the sign of eQVzz, for the ground level's tabulated quadrupole moment Q of +751 mb (Stone, IAEA, INDC(NDS)-0833, 2021). A site's number counts its element's sites in the structure's order.", "By Löwdin's projections in the DFT code, Ir1's d orbitals hold 8.16 electrons, and dxy + dx²−y² − (dxz + dyz)/2 − dz² is −0.05, with z along the axis of Vzz; Ir2's d orbitals hold 8.15 electrons, and dxy + dx²−y² − (dxz + dyz)/2 − dz² is −0.01, with z along the axis of Vzz; Ir3's d orbitals hold 8.11 electrons, and dxy + dx²−y² − (dxz + dyz)/2 − dz² is −0.10, with z along the axis of Vzz. These counts move charge from anions to cations, so they compare only between sites with like neighbours, and to about 0.03 electron. A positive imbalance makes Vzz more positive, but uneven p orbitals, which aren't counted, often outweigh it.", "The isomer shift is against Ir metal, from the density at the nucleus by a straight line that is fitted to the measured shifts of 7 sites. So few sites make the known error itself unsure, and five of them are complex ions, which we calculated in salts of our own choice."]}, "run_times": {"this_property": ["r²SCAN single point with electric field gradients (8 atoms, 1,980 k-points): 59 s on 16 vCPUs (Intel Xeon).", "r²SCAN single point with electric field gradients on a coarser k-mesh as a check (8 atoms, 880 k-points): 82 s on 4 vCPUs (Intel Xeon).", "r²SCAN single point (8 atoms, 432 k-points): 51 s on 4 vCPUs (AMD EPYC).", "Together these used 25 vCPU-minutes."]}}